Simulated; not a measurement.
{"formula": "CaMgBiI", "space_group": "R-3m", "property": "refractive index and optical absorption", "method": {"name": "r²SCAN with spin–orbit coupling, by independent particles, with the shift that would give HSE06's gap without the coupling, and without excitons, local fields or phonons", "program": "dft", "known_error": "In our tests it missed 15 measured gaps of compounds of Tl, Pb or Bi by 0.4 eV on average, mostly too low, and eight refractive indices were 4% too high."}, "notes": ["Each transition is smeared by 0.1 eV, which limits how well an onset is placed.", "Local fields would lower the index and the absorption most for light polarised perpendicular to its layers. In our tests on four layered semiconductors, that index less the one within the layers was 0.2 to 0.6 too high, so a large birefringence may be half the real one, and a small one many times too small or of the wrong sign.", "The remaining notes are on the crystal's structure and ground state.", "Without spin–orbit coupling, the gap in r²SCAN+rVV10 of a compound of Pb, Bi or Po can be far wider than the real one, as it is in PbTe and Bi₂Te₃.", "With spin–orbit coupling a gap in r²SCAN+rVV10 is usually too narrow, so it needn't be nearer the real one than the gap without."], "caution": "Some of these results are doubtful; see the notes after them.", "structure": {"cell": {"a": 4.671, "c": 43.374}, "sites": [["Ca", "6c", 0, 0, 0.0895], ["Mg", "6c", 0, 0, 0.3109], ["Bi", "6c", 0, 0, 0.3793], ["I", "6c", 0, 0, 0.2056]], "relaxed_in": "r²SCAN+rVV10", "starting_structure": "a calculated one from the Alexandria database"}, "values": {"refractive_index_at_long_wavelengths": 2.69, "electronic_permittivity": 7.25, "refractive_index_at_589_nm": 3.25, "refractive_index_at_589_nm_by_polarisation": {"across c": 3.32, "along c": 3.1}, "birefringence_at_long_wavelengths": 0.069, "birefringence_at_589_nm": 0.219, "abbe_number": null, "onset_of_direct_absorption_at_1_per_μm_eV": 1.81, "onset_above_band_gap_eV": 0.48, "onset_of_direct_absorption_at_10_per_μm_eV": 2.56, "direct_absorption_at_589_nm_per_μm": 4.4, "efficiency_of_an_ideal_solar_cell_0.5_μm_thick_by_direct_absorption_percent": 18.8}, "ground_state": {"method": "r²SCAN+rVV10", "program": "dft", "energy_above_hull_meV_per_atom": 13, "magnetic_order": "none"}, "notes_on_the_results": {"notes": ["Every transition is moved up by 0.04 eV, which without the coupling would make the least direct gap 2.13 eV, as in HSE06. The coupling narrows r²SCAN's least direct gap by 0.54 eV, to 1.54 eV, which the shift makes 1.59 eV. It narrows r²SCAN's band gap by 0.56 eV, and the same change turns the 1.89 eV in HSE06 into 1.32 eV.", "Some polarisation reaches 1 per μm at 1.76 eV, and at 2.18 eV all of them do, a spread of 0.42 eV. By axis, it is first reached at 1.76 eV across c and 2.18 eV along c.", "Up to 9 eV, the mean ε₂, smoothed by 0.1 eV, has peaks of 11 at 3.4 eV and 11 at 4.2 eV.", "Light of 589 nm lies above the direct gap, so the index there is the real part of a complex one, which we haven't tested and which can change fast with the wavelength. The mean index rises by 0.4537 from 656 to 486 nm, for an Abbe number of 5.0, which doesn't count, since the crystal absorbs at or near those wavelengths.", "Sunlight (AM1.5G) offers 35.4 mA/cm² above the band gap of 1.32 eV, of which a film 500 nm thick on a mirror, with no reflection at its front, absorbs 20.2 by direct transitions. With only the radiative loss of a perfect absorber with that gap, a film's efficiency would be 18.8%.", "Without the coupling, by the same functional and shift, absorption would reach 1 per μm at 2.27 eV, which is 0.38 eV above its band gap of 1.89 eV; the spread between polarisations would be 0.50 eV; the index at 589 nm would be 3.11; a film's efficiency would be 14.1%."]}, "run_times": {"this_property": ["r²SCAN single point, 2 runs (8 atoms): 4 s (49 k-points) and 7 s (128 k-points) on 4 vCPUs (AMD EPYC).", "r²SCAN single point with band energies, 3 runs (8 atoms, 49 k-points): from 5 s (bands at 14 k-points) to 8 s (bands at 35 k-points) on 4 vCPUs (AMD EPYC), summing to 18 s.", "HSE06 single point with band energies (8 atoms, 49 k-points, bands at 4 k-points): 49 s on 16 vCPUs (Intel Xeon).", "r²SCAN+SOC single point with band energies (8 atoms, 49 k-points, with a search for the band edges over many further k-points): 10 s on 16 vCPUs (Intel Xeon).", "r²SCAN+SOC single point with independent-particle optics (8 atoms, 100 k-points, 6,400-point k-mesh for the optics, 220 bands): 5.0 min on 16 vCPUs (AMD EPYC).", "r²SCAN single point with independent-particle optics (8 atoms, 100 k-points, 6,400-point k-mesh for the optics, 110 bands): 85 s on 16 vCPUs (Intel Xeon).", "r²SCAN single point with independent-particle optics (8 atoms, 100 k-points, 110 bands, k·p interpolation between the k-points): 30 s on 4 vCPUs (AMD EPYC).", "Together these used 2.0 vCPU-hours."]}}